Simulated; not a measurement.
{"formula": "Cu2MoSe4", "space_group": "P-42m", "property": "point defect", "of": {"defect": "Nb on Mo's site"}, "method": {"name": "HSE06 supercell at one k-point, with the atoms held where r²SCAN+rVV10 left them after a search in PBEsol, and corrected for its size", "program": "VASP 6.6.1, with our DFT code for the band gap and the permittivities, and pydefect 0.10.1 for the correction"}, "notes": ["Charges from +1 to −1 were calculated, in a supercell of 56 atoms whose images lie 11.0 Å apart. There, at one mean-value k-point, away from Γ, VASP relaxed nine defect structures with PBEsol, and then, with r²SCAN+rVV10, the best at each charge that the defect held. A relaxation stops, often at its first step in the second functional, once it is predicted to gain under 4 meV more in the first or 8 meV in the second, and that gain is counted. One that runs out of steps may have up to 50 meV left. The size correction (after Kumagai and Oba) uses a static permittivity of 6.4 to 8.6 by axis.", "Where Nb has a partly filled d or f shell, its levels are less sure, since its structures and spins come from semilocal functionals, and a hybrid too can misplace such a shell.", "Only the nearest neighbours are listed, so longer bonds may be left out.", "The remaining notes are on the crystal's structure and ground state.", "r²SCAN+rVV10 puts Cu's and Ag's filled d levels too high, so such a compound's gap is typically 0.6 to 1.1 eV too narrow, and can close."], "caution": "Some of these results are doubtful; see the notes after them.", "structure": {"cell": {"a": 5.497, "c": 5.48}, "sites": [["Cu", "2e", 0.5, 0, 0], ["Mo", "1a", 0, 0, 0], ["Se", "4n", 0.2441, 0.2441, 0.2566]], "relaxed_in": "r²SCAN+rVV10", "starting_structure": "a calculated one from the Alexandria database"}, "values": {"host_band_gap_eV": 1.35, "stable_charges": [0, -1], "transition_levels": [{"charges": "0/-1", "above_valence_band_eV": null, "below_conduction_band_eV": null}]}, "ground_state": {"method": "r²SCAN+rVV10", "program": "our DFT code", "energy_above_hull_meV_per_atom": 45, "magnetic_order": "none"}, "notes_on_the_results": {"notes": ["VASP then ran HSE06 on three of the defect's structures and on the perfect cell, with the atoms held. Those are the states that were stable in r²SCAN or might become so, with any other spin that lay lowest in PBEsol but that neither of the two could hold, and the hybrid hasn't tested any other charge. The valence-band top is the perfect cell's highest level, moved by r²SCAN's step from its k-point to the true top, and the gap of 1.4 eV is HSE06's by our DFT code.", "A carrier that is widely spread in r²SCAN isn't shown to be localised in the hybrid. In so small a cell its exchange with itself and the size correction then make its level too deep, so that isn't settled. In our tests such acceptors came out 0.15 to 0.35 eV deeper than measured.", "As the Fermi level rises through the gap, the defect's charge goes from 0 to −1. (0/−1) isn't settled, and came out 0.29 eV above the valence-band top and 1.06 eV below the conduction-band bottom. No positive state was found to be stable in the gap (though the crossing (+1/0) lies only 0.13 eV inside the valence band).", "Counting from the valence-band top, the study from r²SCAN+rVV10's energies, in the same gap, has (0/−1) at 0.13 eV.", "At a charge of −1, it has 4 Se at 2.44 Å and 4 Cu at 2.78 Å, where Mo had 4 Se at 2.36 Å and 4 Cu at 2.75 Å. At a charge of 0, with one unpaired electron and 32% of the atoms' spin on two Se and one Nb, it has 4 Se at 2.43 Å and 4 Cu at 2.78 Å, where Mo had 4 Se at 2.36 Å and 4 Cu at 2.75 Å.", "The remaining notes are on the crystal's structure and ground state.", "Another structure of this formula, one built by analogy with a form of Cu₂WSe₄, in space group I-42m, lies 8 meV per atom below the crystal."], "on_the_method": {"known_error": "Only two deep acceptors' levels were checked, which were 0.06 and 0.13 eV deeper than measured."}}, "run_times": {"this_property": ["Our DFT code, r²SCAN single point, 2 runs (7 atoms): 7 s (54 k-points) and 14 s (250 k-points) on 4 vCPUs (AMD EPYC).", "Our DFT code, r²SCAN single point with band energies, 4 runs (7 atoms): from 11 s (108 k-points, bands at 4 k-points) to 22 s (128 k-points, bands at 99 k-points) on 4 vCPUs, summing to 61 s.", "Our DFT code, HSE06 single point with band energies (7 atoms, 5×5×5 k-mesh, bands at 6 k-points): 60 s on 16 vCPUs (AMD EPYC).", "Our DFT code, r²SCAN DFPT Γ-point phonons, permittivity and Born charges with their ground state (7 atoms, 128 k-points, further k-points of its own for the field's response): 34 s on 16 vCPUs (AMD EPYC).", "pydefect, finite-size charge corrections, 14 runs: 2 to 3 s each on 4 vCPUs, summing to 33 s.", "Its runs, timed or not, include those on the perfect crystal, and the semilocal search for the defect's structures."]}}